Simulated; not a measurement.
{"formula": "CaNi4Ir", "space_group": "Cmmm", "property": "optical response and colour of a metal", "method": {"name": "r²SCAN", "program": "dft", "known_error": "In our tests on 21 metals, its reflectance near 633 nm missed the measured one by 4 percentage points in the median, but by 19 to 28 in copper, TiN and AuAl₂, and in an earlier test by 38 in VN."}, "notes": ["The spectrum is that of independent particles, without local fields or spin–orbit coupling. The free electrons' damping isn't calculated, but taken as 0.1 eV. The transitions between bands are smeared by 0.1 eV, and their lifetimes, which would smooth peaks and dips, are left out.", "A reflectance is a flat surface's at normal incidence, and the colour is that of its mirror reflection in daylight. They and ε are means over polarisations. The film is free-standing and has that mean ε, and the sunlight is AM1.5G. The sphere is far smaller than the wavelength, and a value for a range is a mean over photon energy.", "These are the figures of the magnetic order that is given, and can change much with that order. The plasma energy and colour can be far off if the moments are false.", "The lowest plasmon is taken as the first energy at which ε₁ rises through zero with an ε₂ under 2, or under 5 if that zero is sharp. The strongest peak of energy loss can lie far higher. Over 8 eV ε₁ often grazes zero, so the plasmon can be many eV wide, and another zero could have counted. Its energy hasn't been tested against measurement.", "The remaining notes are on the crystal's structure and ground state.", "r²SCAN can give a metal moments that are too large, or that the real one lacks, and can choose the wrong order."], "structure": {"cell": {"a": 4.909, "b": 8.745, "c": 3.953}, "sites": [["Ca", "2a", 0, 0, 0], ["Ni", "4f", 0.25, 0.25, 0.5], ["Ni", "4i", 0, 0.3291, 0], ["Ir", "2c", 0.5, 0, 0.5]], "relaxed_in": "r²SCAN", "starting_structure": "a calculated one, made by putting other elements into a structure from the Materials Project or the Crystallography Open Database and relaxing it with the learned potential PET-OMat"}, "values": {"unscreened_plasma_energy_of_free_electrons_eV": 3.91, "least_unscreened_plasma_energy_over_polarisations_eV": 3.32, "polarisation_of_plasmon_and_onset": "along b", "lowest_plasmon_eV": 8.89, "interband_onset_eV": null, "reflectance_percent": {"450 nm": 62, "550 nm": 66, "633 nm": 64, "650 nm": 63}, "permittivity_at_633_nm": {"ε1": -7.8, "ε2": 27}, "interband_ε2": {"0.5 eV": 80, "0.75 eV": 62, "1 eV": 43, "1.25 eV": 34, "1.5 eV": 30, "2 eV": 26, "3 eV": 11, "5 eV": 5.3}, "plasmonic_quality_−ε1/ε2_at_633_nm": 0.29, "colour_CIELAB": {"L*": 85, "a*": -2, "b*": 3, "C*": 3}, "sunlight_absorbed_by_an_opaque_piece_percent": 34, "daylight_through_a_10_nm_film_percent": 19, "width_of_hyperbolic_range_eV": 0.0, "absorption_of_a_small_sphere_in_water_um2_per_um3": {"400 to 700 nm": 15, "700 to 1350 nm": 4.2}, "mean_interband_ε2_from_800_to_2500_nm": 47}, "ground_state": {"method": "r²SCAN", "program": "dft", "energy_above_hull_meV_per_atom": 76, "magnetic_order": "ferromagnetic"}, "notes_on_the_results": {"notes": ["The free electrons' plasma energy is 3.91 eV (3.3 along a, 4.4 along b and 3.9 along c). The plasmon is given for light polarised along b, where the crystal conducts best. With the transitions between bands, the lowest plasmon lies at 8.89 eV, where that polarisation's ε₁ rises through zero and ε₂, with the free electrons' part, is 1.7.", "For light polarised along b, the ε₂ of the transitions between bands is already over 1 at 0.3 eV, the lowest energy that is looked at, so no onset is given. A clear window, in which it stays under 1 just above the plasmon, is looked for only where the plasmon lies under 5 eV.", "At 633 nm, depending on the polarisation, it reflects 59% along a, 67% along b and 66% along c, a contrast of 8 points.", "The absorption of a small sphere of it in water has no strong, clear peak between 0.5 and 5 eV, but rises to 96 μm² per μm³ by 5 eV. The sphere's plasmon needs ε₁ near −3.5 and a small ε₂.", "From 1.51 eV to 1.67 eV, ε₁ is negative for one polarisation and positive for another, and that is the widest of several such stretches. But to count as hyperbolic it has to be larger in size than ε₂ in both, and no such range is 0.05 eV wide. Within that stretch it comes nearest at 1.60 eV, where ε is 1.1 + 26i along a, −12 + 29i along b and −8.1 + 34i along c."]}, "run_times": {"this_property": ["r²SCAN single point with independent-particle optics (6 atoms, 1,100 k-points, 550-point k-mesh for the optics, 109 bands, k·p interpolation between the k-points, spin-polarised): 2.8 min on 4 vCPUs (AMD EPYC)."]}}